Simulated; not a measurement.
{"formula": "Cs2NaV3F12", "space_group": "R-3", "property": "refractive index and optical absorption", "method": {"name": "r²SCAN+U by independent particles, moved to HSE06's gap, without excitons, local fields, phonons or spin–orbit coupling", "program": "dft", "known_error": "We have no test on magnets, and in our tests on 54 other crystals with direct gaps over 1.2 eV, it missed the refractive index measured below the gap by 3% on average."}, "notes": ["In a magnet one shift for all transitions is crude, and those within an ion's own shell, which colour many such crystals, are missing.", "The onsets share the error of HSE06's gap. In our tests on 44 magnetic insulators of 3d metals, HSE06 missed the measured gap, mostly an edge of absorption, by 0.7 eV on average, and was usually too wide.", "The remaining notes are on the crystal's structure and ground state.", "In our tests on five chlorides and bromides, the gap in r²SCAN with a U was up to 1.5 eV too narrow. We have tested no fluoride, whose gap may be several eV too narrow.", "r²SCAN+U can choose the wrong magnetic order, or give one to a crystal that really has none.", "With a U, an order of the d orbitals can distort a crystal far more than it really does."], "caution": "Some of these results are doubtful; see the notes after them.", "values": {"refractive_index_at_long_wavelengths": 1.51, "electronic_permittivity": 2.28, "refractive_index_at_589_nm": 1.53, "refractive_index_at_589_nm_by_polarisation": {"across c": 1.52, "along c": 1.55}, "birefringence_at_long_wavelengths": 0.034, "birefringence_at_589_nm": 0.024, "abbe_number": 27, "onset_of_direct_absorption_at_1_per_μm_eV": 3.31, "onset_above_band_gap_eV": 0.0, "onset_of_direct_absorption_at_10_per_μm_eV": 3.32, "direct_absorption_at_589_nm_per_μm": 0, "efficiency_of_an_ideal_solar_cell_0.5_μm_thick_by_direct_absorption_percent": 1.1}, "structure": {"cell": {"a": 7.465, "c": 18.321}, "sites": [["Cs", "6c", 0, 0, 0.3781], ["Na", "3a", 0, 0, 0], ["V", "9d", 0.5, 0, 0.5], ["F", "18f", 0.03, 0.5128, 0.6023], ["F", "18f", 0.0746, 0.5421, 0.8422]], "relaxed_in": "r²SCAN+U (U = 1 eV on V)", "starting_structure": "a calculated one from the Alexandria database"}, "ground_state": {"method": "r²SCAN+U", "program": "dft", "energy_above_hull_meV_per_atom": 6, "magnetic_order": "ferromagnetic", "kind_of_order_is_decided_in_this_method": false}, "notes_on_the_results": {"notes": ["Every transition is moved up by 1.52 eV, which makes the least direct gap 3.31 eV, as in HSE06. That is also its band gap.", "The transition across r²SCAN+U's least direct gap, at Γ, is forbidden or nearly so: its Kane energy 2|p|²/m is under 0.01 eV. No transition at that point up to 3.0 eV higher has a mean Kane energy of 1 eV. But absorption is strong just above that gap, so the transition across the least direct gap doesn't describe the edge.", "Some polarisation reaches 1 per μm at 3.31 eV, but from 3.50 to 5.03 eV none does, and only at 6.77 eV do they all. By axis, it is first reached at 3.31 eV across c and 6.77 eV along c. In between, the strongest absorption falls back to 0.00 per μm, at 4.25 eV.", "Up to 10 eV, the mean ε₂, smoothed by 0.1 eV, has peaks of 0.21 at 5.6 eV, 1.1 at 7.2 eV and 1.0 at 8.5 eV.", "A weaker band lies below the main absorption, and the onset at 1 per μm may be either's.", "The remaining notes are on the crystal's structure and ground state.", "The crystal's structure is within 0.1 Å of space group R-3m.", "The crystal's relaxation began in space group R-3m with 18 atoms in the primitive cell, and didn't keep that symmetry.", "The crystal lies 6 meV per atom above another structure of this formula, one from OQMD in space group P-1.", "The magnetic order is undecided, since the lowest states are too close to rank with confidence."]}, "run_times": {"this_property": ["HSE06 single point with band energies (18 atoms, 3×3×3 k-mesh, bands at 3 k-points, spin-polarised): 67 s on 16 vCPUs (Intel Xeon).", "r²SCAN+U single point with independent-particle optics (18 atoms, 256 k-points, 154 bands, k·p interpolation between the k-points, spin-polarised): 1.8 min on 16 vCPUs (Intel Xeon).", "r²SCAN+U single point with independent-particle optics (18 atoms, 256 k-points, 1 k-point for the optics, 43 empty bands, spin-polarised): 59 s on 16 vCPUs (Intel Xeon).", "Together these used 62 vCPU-minutes."]}}